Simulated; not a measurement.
{"formula": "ScNbNi2Sn2", "space_group": "R3m", "property": "band gap", "method": {"name": "HSE06, without phonons or spin–orbit coupling, but for the values that name the coupling", "program": "dft", "known_error": "In our tests on eight compounds of Cr, Fe, Co or Ni without moments, HSE06's gap was always wider than the measured one, by 0.5 to 2.3 eV, about as much as it lay above plain r²SCAN's."}, "notes": ["HSE06's band edges were sought on its k-mesh, at points where the ground state's bands lie at or near their edges, and where its own levels pointed to a narrower gap. So a place that symmetry doesn't fix is usually taken from those bands, and is only rough.", "The change that spin–orbit coupling makes to the gap is from HSE06 made self-consistent with it.", "Coordinates of k are in the reciprocal axes of the conventional cell."], "structure": {"cell": {"a": 4.255, "c": 20.932}, "sites": [["Sc", "3a", 0, 0, 0], ["Nb", "3a", 0, 0, 0.4976], ["Ni", "3a", 0, 0, 0.3787], ["Ni", "3a", 0, 0, 0.8703], ["Sn", "3a", 0, 0, 0.2492], ["Sn", "3a", 0, 0, 0.7491]], "relaxed_in": "r²SCAN", "starting_structure": "a calculated one from the Materials Project"}, "values": {"band_gap_eV": 0.64, "gap_type": "indirect", "valence_top_at": "zone-boundary point k = (0, 0, 1.5)", "conduction_bottom_at": "zone-boundary point k = (0, 0.5, 1)", "least_direct_gap_eV": 1.35, "least_direct_gap_at": "near k = (0.29, 0, 1.25)", "band_gap_with_spin_orbit_eV": 0.59, "least_direct_gap_with_spin_orbit_eV": 1.33}, "ground_state": {"method": "r²SCAN", "program": "dft", "energy_above_hull_meV_per_atom": 0, "band_gap_eV": 0.54, "band_gap_with_spin_orbit_eV": 0.5, "magnetic_order": "none"}, "run_times": {"this_property": ["HSE06 single point with band energies, 2 runs (6 atoms): 8 s (32 k-points, bands at 1 k-point) and 37 s (196 k-points, bands at 4 k-points) on 16 vCPUs (AMD EPYC).", "HSE06+SOC single point with band energies (6 atoms, 32 k-points, bands at 1 k-point): 62 s on 16 vCPUs (AMD EPYC).", "Together these used 29 vCPU-minutes."]}}